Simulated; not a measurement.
{"formula": "C6H16Cl2CuN8O2S2", "space_group": "P2_1/c", "property": "magnetic ground state among collinear orders", "method": {"name": "r²SCAN+rVV10", "program": "dft", "known_error": "On insulators without a U in our tests, it told rightly whether a magnet has a net moment or is an antiferromagnet in 124 of 135, missed measured ordered moments by 0.4 μB on average, and gave an order to 9 of 22 that really have none. Its competing phases and elements may have used any of our builds. Put on one zero, their energies agreed within 0.13 meV per atom in nine of ten, but about one magnetic run in fifty ended in another state."}, "notes": ["The moments are spins alone, and a site's is that within a sphere whose radius is about 0.4 of its atom's shortest bond.", "Without a U, the gap in r²SCAN+rVV10 of a compound with moments on an open d shell can be several times too narrow."], "caution": "Some of these results are doubtful; see the notes after them.", "structure": {"cell": {"a": 9.289, "b": 9.827, "c": 8.315, "beta": 92.2}, "sites": [["Cu", "2a", 0, 0, 0], ["C", "4e", 0.2974, 0.0866, 0.9488], ["C", "4e", 0.3043, 0.0726, 0.5122], ["C", "4e", 0.3324, 0.09, 0.6859], ["O", "4e", 0.354, 0.6971, 0.3773], ["N", "4e", 0.0899, 0.0241, 0.7815], ["N", "4e", 0.2324, 0.0696, 0.8005], ["N", "4e", 0.4318, 0.1226, 0.9185], ["N", "4e", 0.4548, 0.1241, 0.7571], ["H", "4e", 0.0329, 0.0952, 0.7128], ["H", "4e", 0.0891, 0.566, 0.2162], ["H", "4e", 0.2155, 0.138, 0.4702], ["H", "4e", 0.2714, 0.5322, 0.9863], ["H", "4e", 0.2631, 0.7282, 0.4212], ["H", "4e", 0.401, 0.0962, 0.4479], ["H", "4e", 0.3959, 0.7258, 0.8212], ["H", "4e", 0.5171, 0.1492, 1], ["S", "4e", 0.2187, 0.0589, 0.1248], ["Cl", "4e", 0.0613, 0.7131, 0.012]], "relaxed_in": "r²SCAN+rVV10", "starting_structure": "a measured one from the Crystallography Open Database"}, "values": {"magnetic_order": "ferromagnetic", "kind_of_order_is_decided_in_this_method": false, "net_moment_μB_per_formula_unit": 1.0, "magnetisation_T": 0.031, "site_moments_μB": {"Cu": 0.57, "S": 0.05}, "list_of_orders": [{"order": "spins opposed in none of the Cu–Cu pairs at 6.44 Å and all at 9.29 Å", "energy_meV_per_magnetic_atom": 0.0}, {"order": "parallel spins", "energy_meV_per_magnetic_atom": 0}, {"order": "spins opposed in half of the Cu–Cu pairs at 6.44 Å and all at 9.29 Å", "energy_meV_per_magnetic_atom": 0.1}, {"order": "spins opposed in half of the Cu–Cu pairs at 6.44 Å and none at 9.29 Å", "energy_meV_per_magnetic_atom": 0.1}, {"order": "spins opposed in all of the Cu–Cu pairs at 6.44 Å and all at 9.29 Å", "energy_meV_per_magnetic_atom": 0.2}]}, "ground_state": {"method": "r²SCAN+rVV10", "program": "dft", "energy_above_hull_meV_per_atom": 212}, "notes_on_the_results": {"notes": ["By their coarse meshes of k-points, the list's energies can be several meV off.", "The lowest orders that were compared lie within 1 meV per magnetic atom of each other, so in this method the crystal would order only below about 10 K, if at all, unless other pairs of spins couple more strongly.", "The magnetic order is undecided, since the lowest states are too close to rank with confidence. One of them has opposed spins and no net moment, and the values are for another.", "This is the lowest state found from seven collinear starts. The list's distances and energies, per Cu, are from rougher runs with fewer k-points, on the structure relaxed from parallel spins. With the full k-points, and relaxed only where that promised a gain, the best other state lies within 0.1 meV per Cu of it. The list leaves out further states, from +0.2 up."]}}